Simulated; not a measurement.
{"material": "InP/Hg₀.₃₇₅Mg₀.₆₂₅S on InP(110)", "family": "junctions between semiconductors of different families", "design": {"substrate": "InP", "face": "110", "first": "InP", "second": "Hg0.375Mg0.625S"}, "junction": "InP/Hg₀.₃₇₅Mg₀.₆₂₅S on InP(110)", "substrate": "InP", "face": "110", "method": "VASP. Each layer is strained to the substrate's lattice and relaxed in r²SCAN+rVV10. Its band edges are HSE06's, plus the shift that spin–orbit coupling gives the valence edge in r²SCAN. A superlattice of the two, relaxed in r²SCAN, lines them up. An alloy's conduction edge is the centre of its lowest unfolded valley. Its valence edge comes from the centre of its cell's three top levels, split again by the standard three-band formula, with its parents' calculated splitting under this strain and the cell's own strength of spin–orbit coupling.", "check_against_measurements": {"summary": "Against 14 measured junctions between families, the barrier for holes missed by 0.38 eV on average and by up to 0.75. Ten have germanium or its tin alloy as one side, six of them from one laboratory, and all ten steps came out too large in size. Only two join a III–V to a II–VI, and both came out about 0.2 eV too small. The other two, with silicon and copper chloride, came out 0.6 eV too small, and silicon-rich layers were left out of these rules after that was seen. Ten were measured on (001), where the offset depends on the interface's make-up, and all were calculated on (110). Barriers for electrons missed by 0.34 on average, their changes were no better than predicting none, and the gaps weren't scored.", "properties": {"barrier for holes": {"bar": "missed, with values 0.38 eV off on average against a bar of 0.34, though its error in a change is 0.17 where predicting no change has 0.49", "least_change_taken_as_resolved": "0.65 eV"}}, "failed": {"barrier for electrons": "an error in a change of 0.34 eV, against a bar of 0.17 and 0.33 for predicting no change"}}, "limits": "The atoms are at rest and the interfaces abrupt. Each layer is taken as coherent and uniform, whether or not it could be grown so. This method's gaps are mostly too small, by up to about 0.3 eV in cubic III–V compounds, 0.5 in cubic II–VI ones and 0.9 in ZnO, so it can close a narrow gap that is really open. Real interfaces between families mix and dope each other, which is left out. Against the centre of the top levels in cells of 256 atoms, in r²SCAN without spin–orbit coupling, an alloy's valence edge was mostly within 0.04 eV, but up to 0.12 too low in alloys of very unlike anions, whose highest, partly localised level lay up to 0.18 above it. The small cell also mixes the valleys, so the conduction edge can lie 0.3 eV above the cell's lowest level, and is then uncertain by about 0.1.", "definition": "A barrier is the step in energy that a carrier meets in passing from the first layer into the second, as the mean of the superlattice's two interfaces. For electrons it is the second layer's conduction edge less the first's, and for holes the first layer's valence edge less the second's.", "barriers_eV": {"HSE06": {"electrons": -0.116, "holes": 0.901}, "HSE06 with spin–orbit coupling": {"electrons": -0.116, "holes": 0.911}}, "alignment_as_calculated": "of type II, with electrons in the second layer and holes in the first, whose edges lie 1.27 eV apart, though its smaller barrier is near enough to zero for the method's error to change the type", "first_layer": {"material": "InP", "cell": "four atoms", "unstrained_a_by_Vegards_law_A": 5.885, "mean_strain_in_plane_percent": 0.0, "strain_along_growth_axis_percent": -0.0, "mean_tensile_stress_in_plane_GPa": -0.0, "mean_bond_lengths_A": {"In–P": 2.548}, "band_gap_eV": {"HSE06": 1.411, "HSE06 with spin–orbit coupling": 1.384}, "HSE06_valleys_above_conduction_edge_eV": {"Γ": [0.0], "L": [0.81, 0.81, 0.81, 0.81], "X": [0.97, 0.97, 0.97], "Δ": [1.04, 1.04, 1.04]}, "r2SCAN_splitting_of_top_two_valence_bands_eV": 0.0, "structure_before_relaxing": {"cell_A": [[4.161, 0.0, 0.0], [0.0, 5.885, 0.0], [0.0, 0.0, 4.161]], "symbols": ["In", "P", "In", "P"], "positions_A": [[0.0, 0.0, 1.04], [0.0, 1.471, 3.121], [2.081, 2.942, 3.121], [2.081, 4.414, 1.04]]}, "structure_after_relaxing": {"cell_A": [[4.161, 0.0, 0.0], [0.0, 5.885, 0.0], [0.0, 0.0, 4.161]], "symbols": ["In", "P", "In", "P"], "positions_A": [[0.0, 0.0, 1.04], [0.0, 1.471, 3.121], [2.081, 2.942, 3.121], [2.081, 4.414, 1.04]]}}, "second_layer": {"material": "Hg0.375Mg0.625S", "cell": "one special quasirandom structure of 32 atoms", "unstrained_a_by_Vegards_law_A": 5.745, "mean_strain_in_plane_percent": 2.44, "strain_along_growth_axis_percent": -2.38, "mean_tensile_stress_in_plane_GPa": 2.3, "mean_bond_lengths_A": {"Hg–S": 2.579, "Mg–S": 2.471}, "band_gap_eV": {"HSE06": 2.196, "HSE06 with spin–orbit coupling": 2.179}, "HSE06_valleys_above_conduction_edge_eV": {"Γ": [0.0], "L": [1.39, 1.39, 1.97, 1.54], "X": [1.98, 1.98, 1.99], "Δ": [2.1, 2.1, 2.07]}, "splitting_of_top_two_valence_bands_from_its_parents_under_this_strain_eV": 0.155, "small_cells_own_highest_level_above_the_valence_edge_eV": 0.129, "structure_before_relaxing": {"cell_A": [[8.323, 0.0, 0.0], [0.0, 11.77, 0.0], [0.0, 0.0, 8.008]], "symbols": ["Hg", "S", "Hg", "S", "Mg", "S", "Hg", "S", "Hg", "S", "Mg", "S", "Hg", "S", "Mg", "S", "Mg", "S", "Mg", "S", "Mg", "S", "Mg", "S", "Hg", "S", "Mg", "S", "Mg", "S", "Mg", "S"], "positions_A": [[0.0, 0.0, 1.001], [0.0, 1.471, 3.003], [2.081, 2.942, 3.003], [2.081, 4.414, 1.001], [0.0, 0.0, 5.005], [0.0, 1.471, 7.007], [2.081, 2.942, 7.007], [2.081, 4.414, 5.005], [0.0, 5.885, 1.001], [0.0, 7.356, 3.003], [2.081, 8.828, 3.003], [2.081, 10.299, 1.001], [0.0, 5.885, 5.005], [0.0, 7.356, 7.007], [2.081, 8.828, 7.007], [2.081, 10.299, 5.005], [4.161, 0.0, 1.001], [4.161, 1.471, 3.003], [6.242, 2.942, 3.003], [6.242, 4.414, 1.001], [4.161, 0.0, 5.005], [4.161, 1.471, 7.007], [6.242, 2.942, 7.007], [6.242, 4.414, 5.005], [4.161, 5.885, 1.001], [4.161, 7.356, 3.003], [6.242, 8.828, 3.003], [6.242, 10.299, 1.001], [4.161, 5.885, 5.005], [4.161, 7.356, 7.007], [6.242, 8.828, 7.007], [6.242, 10.299, 5.005]]}, "structure_after_relaxing": {"cell_A": [[8.323, 0.0, 0.0], [0.0, 11.77, 0.0], [0.0, 0.0, 7.932]], "symbols": ["Hg", "S", "Hg", "S", "Mg", "S", "Hg", "S", "Hg", "S", "Mg", "S", "Hg", "S", "Mg", "S", "Mg", "S", "Mg", "S", "Mg", "S", "Mg", "S", "Hg", "S", "Mg", "S", "Mg", "S", "Mg", "S"], "positions_A": [[-0.031, -0.099, 0.992], [-0.066, 1.473, 3.046], [2.116, 2.833, 3.001], [2.092, 4.438, 0.99], [0.001, -0.072, 4.956], [-0.064, 1.471, 6.866], [2.116, 2.833, 6.911], [2.139, 4.521, 4.957], [-0.029, 5.871, 0.989], [-0.007, 7.524, 2.974], [2.085, 8.837, 2.996], [2.156, 10.284, 0.996], [-0.053, 5.856, 4.958], [-0.007, 7.528, 6.94], [2.088, 8.84, 6.929], [2.084, 10.344, 4.96], [4.159, -0.022, 0.992], [4.257, 1.406, 2.986], [6.239, 2.904, 2.988], [6.233, 4.33, 0.985], [4.171, -0.073, 4.956], [4.257, 1.403, 6.927], [6.24, 2.898, 6.913], [6.142, 4.398, 4.953], [4.191, 5.933, 0.991], [4.166, 7.471, 3.058], [6.236, 8.835, 3.001], [6.133, 10.252, 0.997], [4.173, 5.918, 4.959], [4.168, 7.474, 6.858], [6.236, 8.841, 6.923], [6.249, 10.33, 4.959]]}}, "superlattice_before_relaxing": {"cell_A": [[8.323, 0.0, 0.0], [0.0, 11.77, 0.0], [0.0, 0.0, 32.509]], "symbols": ["In", "P", "In", "P", "In", "P", "In", "P", "In", "P", "In", "P", "In", "P", "In", "P", "In", "P", "In", "P", "In", "P", "In", "P", "In", "P", "In", "P", "In", "P", "In", "P", "In", "P", "In", "P", "In", "P", "In", "P", "In", "P", "In", "P", "In", "P", "In", "P", "In", "P", "In", "P", "In", "P", "In", "P", "In", "P", "In", "P", "In", "P", "In", "P", "Hg", "S", "Hg", "S", "Mg", "S", "Hg", "S", "Hg", "S", "Mg", "S", "Hg", "S", "Mg", "S", "Mg", "S", "Mg", "S", "Mg", "S", "Mg", "S", "Hg", "S", "Mg", "S", "Mg", "S", "Mg", "S", "Hg", "S", "Hg", "S", "Mg", "S", "Hg", "S", "Hg", "S", "Mg", "S", "Hg", "S", "Mg", "S", "Mg", "S", "Mg", "S", "Mg", "S", "Mg", "S", "Hg", "S", "Mg", "S", "Mg", "S", "Mg", "S"], "positions_A": [[0.0, 0.0, 1.04], [0.0, 1.471, 3.121], [2.081, 2.942, 3.121], [2.081, 4.414, 1.04], [0.0, 0.0, 5.202], [0.0, 1.471, 7.282], [2.081, 2.942, 7.282], [2.081, 4.414, 5.202], [0.0, 0.0, 9.363], [0.0, 1.471, 11.444], [2.081, 2.942, 11.444], [2.081, 4.414, 9.363], [0.0, 0.0, 13.524], [0.0, 1.471, 15.605], [2.081, 2.942, 15.605], [2.081, 4.414, 13.524], [0.0, 5.885, 1.04], [0.0, 7.356, 3.121], [2.081, 8.828, 3.121], [2.081, 10.299, 1.04], [0.0, 5.885, 5.202], [0.0, 7.356, 7.282], [2.081, 8.828, 7.282], [2.081, 10.299, 5.202], [0.0, 5.885, 9.363], [0.0, 7.356, 11.444], [2.081, 8.828, 11.444], [2.081, 10.299, 9.363], [0.0, 5.885, 13.524], [0.0, 7.356, 15.605], [2.081, 8.828, 15.605], [2.081, 10.299, 13.524], [4.161, 0.0, 1.04], [4.161, 1.471, 3.121], [6.242, 2.942, 3.121], [6.242, 4.414, 1.04], [4.161, 0.0, 5.202], [4.161, 1.471, 7.282], [6.242, 2.942, 7.282], [6.242, 4.414, 5.202], [4.161, 0.0, 9.363], [4.161, 1.471, 11.444], [6.242, 2.942, 11.444], [6.242, 4.414, 9.363], [4.161, 0.0, 13.524], [4.161, 1.471, 15.605], [6.242, 2.942, 15.605], [6.242, 4.414, 13.524], [4.161, 5.885, 1.04], [4.161, 7.356, 3.121], [6.242, 8.828, 3.121], [6.242, 10.299, 1.04], [4.161, 5.885, 5.202], [4.161, 7.356, 7.282], [6.242, 8.828, 7.282], [6.242, 10.299, 5.202], [4.161, 5.885, 9.363], [4.161, 7.356, 11.444], [6.242, 8.828, 11.444], [6.242, 10.299, 9.363], [4.161, 5.885, 13.524], [4.161, 7.356, 15.605], [6.242, 8.828, 15.605], [6.242, 10.299, 13.524], [8.292, 11.671, 17.637], [8.257, 1.473, 19.692], [2.116, 2.833, 19.646], [2.092, 4.438, 17.635], [0.001, 11.698, 21.601], [8.259, 1.471, 23.512], [2.116, 2.833, 23.556], [2.139, 4.521, 21.602], [8.293, 5.871, 17.634], [8.315, 7.524, 19.62], [2.085, 8.837, 19.641], [2.156, 10.284, 17.641], [8.27, 5.856, 21.603], [8.316, 7.528, 23.585], [2.088, 8.84, 23.574], [2.084, 10.344, 21.605], [4.159, 11.748, 17.637], [4.257, 1.406, 19.631], [6.239, 2.904, 19.634], [6.233, 4.33, 17.63], [4.171, 11.697, 21.601], [4.257, 1.403, 23.573], [6.24, 2.898, 23.558], [6.142, 4.398, 21.598], [4.191, 5.933, 17.637], [4.166, 7.471, 19.703], [6.236, 8.835, 19.646], [6.133, 10.252, 17.642], [4.173, 5.918, 21.604], [4.168, 7.474, 23.503], [6.236, 8.841, 23.569], [6.249, 10.33, 21.605], [8.292, 11.671, 25.569], [8.257, 1.473, 27.623], [2.116, 2.833, 27.578], [2.092, 4.438, 25.567], [0.001, 11.698, 29.532], [8.259, 1.471, 31.443], [2.116, 2.833, 31.488], [2.139, 4.521, 29.534], [8.293, 5.871, 25.566], [8.315, 7.524, 27.551], [2.085, 8.837, 27.573], [2.156, 10.284, 25.573], [8.27, 5.856, 29.535], [8.316, 7.528, 31.517], [2.088, 8.84, 31.506], [2.084, 10.344, 29.537], [4.159, 11.748, 25.569], [4.257, 1.406, 27.563], [6.239, 2.904, 27.565], [6.233, 4.33, 25.562], [4.171, 11.697, 29.533], [4.257, 1.403, 31.504], [6.24, 2.898, 31.49], [6.142, 4.398, 29.53], [4.191, 5.933, 25.568], [4.166, 7.471, 27.635], [6.236, 8.835, 27.578], [6.133, 10.252, 25.574], [4.173, 5.918, 29.536], [4.168, 7.474, 31.435], [6.236, 8.841, 31.5], [6.249, 10.33, 29.536]]}, "superlattice_after_relaxing": {"cell_A": [[8.323, 0.0, 0.0], [0.0, 11.77, 0.0], [0.0, 0.0, 32.509]], "symbols": ["In", "P", "In", "P", "In", "P", "In", "P", "In", "P", "In", "P", "In", "P", "In", "P", "In", "P", "In", "P", "In", "P", "In", "P", "In", "P", "In", "P", "In", "P", "In", "P", "In", "P", "In", "P", "In", "P", "In", "P", "In", "P", "In", "P", "In", "P", "In", "P", "In", "P", "In", "P", "In", "P", "In", "P", "In", "P", "In", "P", "In", "P", "In", "P", "Hg", "S", "Hg", "S", "Mg", "S", "Hg", "S", "Hg", "S", "Mg", "S", "Hg", "S", "Mg", "S", "Mg", "S", "Mg", "S", "Mg", "S", "Mg", "S", "Hg", "S", "Mg", "S", "Mg", "S", "Mg", "S", "Hg", "S", "Hg", "S", "Mg", "S", "Hg", "S", "Hg", "S", "Mg", "S", "Hg", "S", "Mg", "S", "Mg", "S", "Mg", "S", "Mg", "S", "Mg", "S", "Hg", "S", "Mg", "S", "Mg", "S", "Mg", "S"], "positions_A": [[-0.005, -0.023, 1.083], [-0.005, 1.557, 3.085], [2.08, 3.017, 3.152], [2.079, 4.538, 1.117], [0.002, 0.094, 5.176], [0.001, 1.564, 7.26], [2.082, 3.033, 7.291], [2.082, 4.504, 5.218], [-0.0, 0.093, 9.336], [-0.0, 1.571, 11.411], [2.082, 3.04, 11.439], [2.081, 4.513, 9.364], [0.001, 0.096, 13.483], [0.002, 1.58, 15.54], [2.134, 2.968, 15.57], [2.082, 4.5, 13.533], [-0.052, 5.922, 1.113], [-0.003, 7.461, 3.129], [2.082, 8.94, 3.074], [2.084, 10.318, 0.95], [-0.001, 5.974, 5.195], [0.0, 7.455, 7.268], [2.082, 8.926, 7.264], [2.083, 10.39, 5.18], [-0.001, 5.982, 9.341], [-0.001, 7.449, 11.423], [2.081, 8.923, 11.439], [2.081, 10.391, 9.355], [-0.0, 5.97, 13.495], [-0.002, 7.47, 15.544], [2.088, 8.9, 15.567], [2.089, 10.408, 13.52], [4.168, -0.021, 1.093], [4.169, 1.562, 3.092], [6.245, 3.052, 3.078], [6.247, 4.419, 0.933], [4.162, 0.097, 5.183], [4.161, 1.562, 7.273], [6.242, 3.033, 7.27], [6.243, 4.498, 5.184], [4.162, 0.093, 9.355], [4.161, 1.57, 11.435], [6.241, 3.042, 11.443], [6.243, 4.507, 9.355], [4.16, 0.137, 13.54], [4.159, 1.461, 15.699], [6.19, 2.962, 15.587], [6.238, 4.499, 13.547], [4.216, 5.913, 1.1], [4.167, 7.46, 3.111], [6.244, 8.944, 3.105], [6.241, 10.303, 0.974], [4.164, 5.974, 5.183], [4.162, 7.452, 7.26], [6.242, 8.924, 7.272], [6.242, 10.397, 5.198], [4.163, 5.981, 9.336], [4.162, 7.452, 11.416], [6.242, 8.923, 11.439], [6.242, 10.392, 9.358], [4.159, 5.969, 13.481], [4.161, 7.443, 15.548], [6.231, 8.896, 15.547], [6.233, 10.414, 13.513], [8.302, 11.851, 17.48], [8.236, 1.369, 19.755], [2.093, 2.707, 19.659], [2.084, 4.364, 17.665], [-0.004, 11.582, 21.635], [8.245, 1.364, 23.538], [2.106, 2.724, 23.559], [2.147, 4.412, 21.608], [8.305, 5.939, 17.47], [8.321, 7.43, 19.636], [2.093, 8.727, 19.686], [2.125, 10.243, 17.716], [8.285, 5.763, 21.598], [8.318, 7.439, 23.596], [2.097, 8.742, 23.576], [2.095, 10.255, 21.627], [4.161, 11.665, 17.695], [4.264, 1.312, 19.685], [6.238, 2.815, 19.682], [6.241, 4.313, 17.729], [4.184, 11.605, 21.643], [4.262, 1.306, 23.606], [6.235, 2.813, 23.583], [6.148, 4.306, 21.633], [4.178, 5.979, 17.528], [4.166, 7.373, 19.744], [6.233, 8.726, 19.672], [6.184, 10.226, 17.697], [4.178, 5.806, 21.621], [4.161, 7.361, 23.524], [6.221, 8.73, 23.573], [6.244, 10.223, 21.622], [8.288, 11.561, 25.588], [8.24, 1.361, 27.649], [2.108, 2.705, 27.596], [2.083, 4.323, 25.586], [0.002, 11.602, 29.56], [8.279, 1.403, 31.466], [2.092, 2.968, 31.741], [2.154, 4.402, 29.532], [8.307, 5.794, 25.576], [8.312, 7.447, 27.578], [2.095, 8.745, 27.562], [2.159, 10.18, 25.573], [8.303, 5.728, 29.51], [8.318, 7.41, 31.549], [2.093, 8.757, 31.471], [2.088, 10.249, 29.516], [4.161, 11.634, 25.581], [4.263, 1.294, 27.569], [6.231, 2.805, 27.554], [6.241, 4.241, 25.575], [4.169, 11.613, 29.547], [4.216, 1.392, 31.466], [6.244, 2.829, 31.461], [6.149, 4.308, 29.497], [4.176, 5.819, 25.587], [4.163, 7.374, 27.66], [6.219, 8.745, 27.574], [6.127, 10.141, 25.573], [4.172, 5.796, 29.529], [4.166, 7.348, 31.476], [6.23, 8.763, 31.482], [6.242, 10.237, 29.528]]}, "run_times": ["r²SCAN+rVV10 relaxation of a strained layer in VASP, 2 runs (4 to 32 atoms): 53 to 2,799 s each on 16 vCPUs (Intel Xeon).", "r²SCAN and HSE06 levels of a strained layer in VASP, 2 runs (4 to 32 atoms): 90 to 1,851 s each on 16 vCPUs (Intel Xeon).", "r²SCAN levels of a strained layer, without and with spin–orbit coupling, in VASP, 2 runs (4 to 32 atoms): 52 to 455 s each on 16 vCPUs (AMD EPYC, Intel Xeon).", "r²SCAN relaxation of the superlattice in VASP (128 atoms): 2,180 s on 60 vCPUs (Intel Xeon)."]}